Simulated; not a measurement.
{"formula": "C14H8Br6", "space_group": "P-1", "property": "relaxed structure and formation energy", "method": {"name": "r²SCAN+rVV10", "program": "dft", "known_error": "On molecular and organic crystals with hydrogen in our tests, none with a Hubbard U, it put 14 formation energies 0.1 eV per atom below their measured enthalpies, and made volumes 5% too small, on average. Its competing phases and elements may have used any of our builds. Put on one zero, their energies agreed within 0.13 meV per atom in nine of ten, but about one magnetic run in fifty ended in another state."}, "notes": ["The hull is built from a list of measured and predicted phases of these elements, in the same method. Most of those were relaxed by a learned potential and then loosely by DFT, which in a few left the potential's cell as it was.", "The formation energy leaves out zero-point energy, which matters with so much hydrogen.", "The cohesive energy is relative to free atoms, and not to free molecules.", "An organic compound can lie far above the hull and still keep, since its bonds change only over high barriers.", "The groups are judged by their atoms' distances, and leave out bonds to metals.", "A label such as C1 counts that element's sites, in the structure's order.", "The formation energy is relative to graphite, H₂ molecules and solid Br₂.", "Our list of phases has no other structure of this formula, so none was compared.", "In a crystal of molecules, the gap in r²SCAN+rVV10 was typically 35 to 45% narrower than by G₀W₀ in our tests."], "values": {"formation_energy_eV_per_atom": 0.027, "energy_above_hull_meV_per_atom": 163, "cohesive_energy_eV_per_atom": 4.81, "band_gap_eV": 2.55, "gap_is_direct": false, "least_direct_gap_eV": 2.6, "density_g_per_cm3": 2.73, "volume_Å3_per_atom": 14.24, "magnetic_order": "none", "covalent_groups_of_non_metals_per_formula_unit": {"C14H8Br6": 1}, "dimensions_of_bonding": 0, "is_polar": false, "nearest_neighbours_Å": {"C–H": 1.08, "C–C": 1.37, "C–Br": 1.89}, "neighbours": {"C1, C2, C5 and C9": "1 H at 1.08 Å and 2 C at 1.37 to 1.41 Å (C–C–C 120 to 121°)", "C3 and C11": "2 C at 1.38 to 1.42 Å (123° apart) and 1 Br at 1.89 to 1.90 Å", "C4, C7, C8 and C10": "3 C at 1.38 to 1.50 Å", "C6, C12, C13 and C14": "1 H at 1.08 to 1.09 Å, 2 C at 1.48 to 1.53 Å (C–C–C 110 to 117°) and 1 Br at 1.96 to 2.02 Å", "H1, H2, H3, H4, H5, H6, H7 and H8": "1 C at 1.08 to 1.09 Å", "Br1, Br2, Br3, Br4, Br5 and Br6": "1 C at 1.89 to 2.02 Å"}, "lowest_mixture_of_other_formulas": [{"formula": "C", "share_of_atoms": 0.482}, {"formula": "HBr", "space_group": "Cmc2_1", "share_of_atoms": 0.429, "formation_energy_eV_per_atom": -0.264, "structure_is_from": "the Materials Project"}, {"formula": "CH4", "space_group": "I-43m", "share_of_atoms": 0.089, "formation_energy_eV_per_atom": -0.258, "structure_is_from": "the Materials Project"}], "energy_above_that_mixture_meV_per_atom": 163}, "structure": {"cell": {"a": 7.751, "b": 8.323, "c": 13.182, "alpha": 79.35, "beta": 81.62, "gamma": 73.45}, "sites": [["C", "2i", 0.0074, 0.2178, 0.4827], ["C", "2i", 0.0155, 0.8052, 0.4109], ["C", "2i", 0.0804, 0.6084, 0.6858], ["C", "2i", 0.0961, 0.6367, 0.5761], ["C", "2i", 0.1403, 0.6816, 0.3584], ["C", "2i", 0.1819, 0.4546, 0.8565], ["C", "2i", 0.1893, 0.4704, 0.7422], ["C", "2i", 0.2268, 0.5125, 0.5228], ["C", "2i", 0.2433, 0.5388, 0.4133], ["C", "2i", 0.3193, 0.3456, 0.6897], ["C", "2i", 0.3347, 0.3696, 0.5824], ["C", "2i", 0.3628, 0.3722, 0.8983], ["C", "2i", 0.4405, 0.1961, 0.7496], ["C", "2i", 0.4415, 0.201, 0.8646], ["H", "2i", 0.0648, 0.0821, 0.6329], ["H", "2i", 0.1059, 0.1236, 0.4427], ["H", "2i", 0.1198, 0.5748, 0.8842], ["H", "2i", 0.1548, 0.6984, 0.2743], ["H", "2i", 0.3394, 0.4442, 0.3725], ["H", "2i", 0.3525, 0.3628, 0.9824], ["H", "2i", 0.3612, 0.1206, 0.9109], ["H", "2i", 0.4237, 0.8285, 0.2905], ["Br", "2i", 0.0081, 0.3171, 0.9235], ["Br", "2i", 0.0987, 0.2319, 0.2423], ["Br", "2i", 0.3172, 0.9103, 0.0902], ["Br", "2i", 0.3758, 0.9789, 0.7465], ["Br", "2i", 0.4969, 0.7946, 0.4899], ["Br", "2i", 0.4878, 0.4671, 0.1532]], "relaxed_in": "r²SCAN+rVV10", "before_relaxation": {"source": "a measured one from the Crystallography Open Database", "space_group": "P-1", "cell": {"a": 7.929, "b": 8.402, "c": 13.285, "alpha": 79.76, "beta": 82.14, "gamma": 72.5}, "sites": [["C", "2i", 0.0044, 0.2234, 0.4838], ["C", "2i", 0.0178, 0.7981, 0.4126], ["C", "2i", 0.0833, 0.607, 0.6841], ["C", "2i", 0.0978, 0.6333, 0.5759], ["C", "2i", 0.1403, 0.6765, 0.3622], ["C", "2i", 0.1824, 0.4542, 0.8551], ["C", "2i", 0.1899, 0.47, 0.7423], ["C", "2i", 0.2286, 0.5098, 0.524], ["C", "2i", 0.2453, 0.5347, 0.4159], ["C", "2i", 0.3204, 0.3447, 0.6899], ["C", "2i", 0.3369, 0.3685, 0.5847], ["C", "2i", 0.3598, 0.3742, 0.8973], ["C", "2i", 0.4408, 0.1974, 0.7501], ["C", "2i", 0.4413, 0.2032, 0.864], ["H", "2i", 0.0497, 0.105, 0.625], ["H", "2i", 0.071, 0.156, 0.45], ["H", "2i", 0.134, 0.552, 0.879], ["H", "2i", 0.147, 0.679, 0.292], ["H", "2i", 0.328, 0.4546, 0.3807], ["H", "2i", 0.346, 0.365, 0.975], ["H", "2i", 0.377, 0.135, 0.901], ["H", "2i", 0.448, 0.823, 0.276], ["Br", "2i", 0.0163, 0.3201, 0.9192], ["Br", "2i", 0.0947, 0.2334, 0.2458], ["Br", "2i", 0.3212, 0.9035, 0.0904], ["Br", "2i", 0.3819, 0.9848, 0.7452], ["Br", "2i", 0.4937, 0.7937, 0.4863], ["Br", "2i", 0.4983, 0.4673, 0.1535]]}}, "measured": ["Measured at an unlisted temperature: a = 7.929 Å, b = 8.402 Å, c = 13.285 Å, α = 79.76°, β = 82.14° and γ = 72.50° (Acta Crystallographica E, 2002; COD 2200947). The relaxed volume is 3.6% smaller. In the measured cell, the relaxed fractional coordinates put every atom but H within 0.09 Å of its measured place, and every H within 0.35 Å. A measured place of H is often rough, above all where it was found with X-rays, which hardly see H and put it too near the atom that it is bonded to."], "notes_on_the_results": {"notes": ["DFT reaches this structure both by itself and after a learned potential has taken the relaxation's first steps. No distortion of lower symmetry was looked for, except any that an order of spins or orbitals brings, so the crystal may be unstable against one.", "The strongest bonds, judged by their lengths, form separate C₁₄H₈Br₆ groups, and the shortest contact between those is H–H at 2.66 Å. Between atoms other than H it is C–C at 3.33 Å.", "No moments survive from a start with parallel spins.", "The band gap is indirect, from the zone-boundary point k = (0.5, 0, 0) to the zone-boundary point k = (0.5, 0.5, 0.5). The least direct gap lies at a point near k = (0.53, 0.27, 0.33). Here k is in the reciprocal axes of the conventional cell."]}, "run_times": {"relaxation_and_ground_state": ["The learned potential PET-MAD, first guess at the structure, which DFT may not use (56 atoms): 34 s on 4 vCPUs (AMD EPYC).", "r²SCAN+rVV10 single point, 2 runs (56 atoms, 12 k-points, spin-polarised): 14 to 27 s each on 16 vCPUs.", "r²SCAN+rVV10 relaxation, 3 runs (56 atoms): from 15 s (60 k-points, 2 steps) to 25 s (8 k-points, 12 steps) on 16 vCPUs (AMD EPYC), summing to 59 s.", "r²SCAN+rVV10 single point with band energies, 3 runs (56 atoms, 18 k-points): from 13 s (bands at 44 k-points) to 18 s (bands at 70 k-points) on 16 vCPUs (AMD EPYC), summing to 45 s.", "Together these used 41 vCPU-minutes."]}}